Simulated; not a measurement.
{"formula": "BaCrO4", "space_group": "Pnma", "property": "relaxed structure and ground state", "method": {"name": "r²SCAN", "program": "dft", "in_general": "The crystal is relaxed with density functional theory in a plane-wave PAW code, using r²SCAN, a meta-GGA functional, with spin. DFT starts from a learned potential's guess (PET-MAD or PET-OMat) where that lies near the starting structure, and from the starting structure too where the guess goes far. A few collinear magnetic orders are tried wherever a moment survives, and the relaxation keeps the starting symmetry unless such an order lowers it. All this is at 0 K, for perfectly ordered crystals, without zero-point energy, spin–orbit coupling, a Hubbard U or long-range dispersion forces."}, "structure": {"cell": {"a": 9.102, "b": 5.534, "c": 7.337}, "sites": [["Ba", "4c", 0.1836, 0.25, 0.1556], ["Cr", "4c", 0.058, 0.25, 0.6939], ["O", "4c", 0.1822, 0.25, 0.5334], ["O", "4c", 0.3907, 0.25, 0.8856], ["O", "8d", 0.0816, 0.0091, 0.8222]], "relaxed_in": "r²SCAN", "starting_structure": "a calculated one from the Materials Project", "before_relaxation": {"space_group": "Pnma", "cell": {"a": 9.153, "b": 5.537, "c": 7.364}, "sites": [["Ba", "4c", 0.1839, 0.25, 0.1549], ["Cr", "4c", 0.0573, 0.25, 0.6943], ["O", "4c", 0.1804, 0.25, 0.5324], ["O", "4c", 0.3895, 0.25, 0.8832], ["O", "8d", 0.0817, 0.0083, 0.8226]]}}, "values": {"volume_Å3_per_atom": 15.4, "density_g_per_cm3": 4.55, "formation_energy_eV_per_atom": -2.583, "cohesive_energy_eV_per_atom": 5.4, "band_gap_eV": 3.24, "least_direct_gap_eV": 3.26, "magnetic_order": "none"}, "notes_on_the_results": {"notes": ["Relaxed BaCrO₄: space group Pnma, 24 atoms in the primitive cell, 15.40 Å³ per atom, 4.55 g/cm³", "Neighbours: Ba has 12 O at 2.73 to 3.31 Å. Cr has 4 O (2 at 1.63 and 2 at 1.65 Å) [CrO₄ tetrahedron]. O1 has 1 Cr at 1.63 Å and 3 Ba (1 at 2.77 and 2 at 3.15 Å). O2 has 1 Cr at 1.63 Å and 3 Ba (1 at 2.73 and 2 at 3.31 Å). O3 has 1 Cr at 1.65 Å and 3 Ba (1 at 2.81, 1 at 2.85 and 1 at 2.94 Å). The shortest Ba–Cr distance is 3.58 Å.", "Formation energy: −2.583 eV per atom, from bcc Ba (space group Im-3m), antiferromagnetic bcc Cr (space group Im-3m) and O₂ molecules.", "Magnetism: no moments survive from a start with parallel spins.", "Band gap (r²SCAN): 3.24 eV, indirect, from the zone-boundary point k = (0.5, 0, 0.5) to Γ. The least direct gap is 3.26 eV, at Γ. Here k is in the reciprocal axes of the conventional cell."]}, "run_times": {"this_calculation": ["r²SCAN single point, 2 runs (24 atoms): 42 s (96 k-points) and 93 s (24 k-points, spin-polarised) on 4 vCPUs (Intel Xeon).", "r²SCAN relaxation (24 atoms, 24 k-points, 8 steps): 22 s on 16 vCPUs (AMD EPYC).", "r²SCAN single point with band energies (24 atoms, 24 k-points, bands at 55 k-points): 9 s on 16 vCPUs (AMD EPYC).", "r²SCAN single point with band energies (24 atoms, 24 k-points, bands at 15 k-points): 31 s on 4 vCPUs (Intel Xeon).", "Together these used 19 vCPU-minutes."]}}